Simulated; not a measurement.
{"formula": "NaSrAlF6", "space_group": "Pna2_1", "property": "Bader charges", "method": {"name": "r²SCAN, with Bader's analysis of the density", "program": "our DFT code", "known_error": "In our tests on over 100 crystals, our DFT code's and VASP's mean charges of an element differed by 0.01 e in the median, and by about 0.3 e at most, in perchlorates, where our DFT code's match a calculation with all the electrons."}, "notes": ["A Bader charge is not an oxidation state: in a salt it's usually smaller, and in an alloy it also counts how the atoms share the space.", "Our own script averages the atoms' charges, and gives any maximum of the density on a bond between two like atoms of a non-metal or metalloid to those atoms.", "The remaining notes are on the crystal's structure and ground state.", "The gap of a halide in r²SCAN is typically 25 to 35% too narrow, by our tests."], "structure": {"cell": {"a": 18.163, "b": 5.28, "c": 9.414}, "sites": [["Na", "4a", 0.0672, 0.2334, 0], ["Na", "4a", 0.1864, 0.742, 0.096], ["Sr", "4a", 0.1135, 0.7422, 0.7303], ["Sr", "4a", 0.1352, 0.2408, 0.3669], ["Al", "4a", 0.0057, 0.7326, 0.1246], ["Al", "4a", 0.246, 0.2467, 0.9704], ["F", "4a", 0.0353, 0.0106, 0.5244], ["F", "4a", 0.037, 0.4542, 0.2185], ["F", "4a", 0.0602, 0.4773, 0.539], ["F", "4a", 0.0585, 0.1999, 0.7639], ["F", "4a", 0.0693, 0.6662, 0.9788], ["F", "4a", 0.0749, 0.9401, 0.1937], ["F", "4a", 0.1793, 0.0312, 0.9006], ["F", "4a", 0.1824, 0.3026, 0.1171], ["F", "4a", 0.189, 0.6898, 0.3311], ["F", "4a", 0.1901, 0.9651, 0.5562], ["F", "4a", 0.2107, 0.5191, 0.8774], ["F", "4a", 0.211, 0.4922, 0.5682]], "relaxed_in": "r²SCAN", "starting_structure": "a measured one from the Crystallography Open Database"}, "values": {"mean_charges_e": {"Na": 0.91, "Sr": 1.76, "Al": 2.63, "F": -0.88}, "mean_basin_volumes_Å3": {"Na": 7.8, "Sr": 16.6, "Al": 3.0, "F": 14.2}}, "ground_state": {"method": "r²SCAN", "program": "our DFT code", "energy_above_hull_meV_per_atom": 0, "magnetic_order": "none"}, "run_times": {"this_property": ["Our DFT code, r²SCAN single point with Bader charges (72 atoms, 40 k-points): 1.7 min on 16 vCPUs (Intel Xeon)."]}}